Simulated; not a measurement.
{"formula": "C8H8OS", "space_group": "P2_1/c", "property": "effective masses", "method": {"name": "r²SCAN+rVV10 without spin–orbit coupling or phonons, as the bare bands' conductivity masses, averaged over each edge's carriers at 300 K", "program": "The DFT code and BoltzTraP2 26.3.1"}, "notes": ["A carrier's mass is the harmonic mean over directions.", "The distance to the next band is the least at one k-point, among the states within 0.1 eV of the edge.", "Coordinates of k are in the reciprocal axes of the conventional cell.", "The remaining notes are on the crystal's structure and ground state.", "In a crystal of molecules, the gap in r²SCAN+rVV10 was typically 35 to 45% narrower than by G₀W₀ in our tests."], "structure": {"cell": {"a": 7.846, "b": 8.108, "c": 11.632, "beta": 110.73}, "sites": [["C", "4e", 0.0906, 0.1022, 0.4021], ["C", "4e", 0.2103, 0.0552, 0.9744], ["C", "4e", 0.2383, 0.0989, 0.8679], ["C", "4e", 0.2447, 0.5949, 0.5392], ["C", "4e", 0.3161, 0.7394, 0.5142], ["C", "4e", 0.3216, 0.0011, 0.7954], ["C", "4e", 0.381, 0.732, 0.9178], ["C", "4e", 0.3869, 0.6642, 0.3266], ["H", "4e", -0.0338, 0.1617, 0.4024], ["H", "4e", 0.0569, 0.5217, 0.8643], ["H", "4e", 0.1547, 0.1495, 0.0171], ["H", "4e", 0.1892, 0.0941, 0.4957], ["H", "4e", 0.2106, 0.5937, 0.6221], ["H", "4e", 0.3293, 0.6583, 0.077], ["H", "4e", 0.44, 0.6109, 0.9162], ["H", "4e", 0.4548, 0.7124, 0.2671], ["O", "4e", 0.3369, 0.0685, 0.7027], ["S", "4e", 0.1837, 0.2066, 0.3011]], "relaxed_in": "r²SCAN+rVV10", "starting_structure": "a measured one from the Crystallography Open Database"}, "values": {"electron_mass_mₑ": 6.8, "electron_masses_by_direction_mₑ": {"at 8° from a": 3.0, "across that direction": 18}, "electron_density_of_states_mass_mₑ": 12, "effective_density_of_conduction_states_at_300_K_per_cm3": 1.1e+21, "conduction_bottom_at": "near k = (0.17, 0.06, −0.58)", "distance_to_the_next_conduction_band_eV": 0.0, "hole_mass_mₑ": 7.3, "hole_masses_by_direction_mₑ": {"at 9° from a": 6.0, "at 9° from the normal to the ab plane": 6.8, "along b": 10}, "hole_density_of_states_mass_mₑ": 12, "effective_density_of_valence_states_at_300_K_per_cm3": 1e+21, "valence_top_at": "near k = (0.21, 0.11, −0.16)", "distance_to_the_next_valence_band_eV": 0.0}, "ground_state": {"method": "r²SCAN+rVV10", "program": "dft", "energy_above_hull_meV_per_atom": 213, "magnetic_order": "none"}, "notes_on_the_results": {"notes": ["The remaining notes are on the crystal's structure and ground state.", "Its volume ends 5% smaller than in the measured structure from which it began. The calculation leaves out thermal and zero-point expansion."], "on_the_method": {"known_error": "We have no test on crystals of molecules or on bands as narrow as its electrons' and holes', whose masses depend strongly on the functional, and whose real carriers often hop as small polarons."}}, "run_times": {"this_property": ["r²SCAN+rVV10 single point with band energies, 7 runs (72 atoms, 18 k-points): from 7 s (bands at 2 k-points) to 86 s (bands at 320 k-points) on 16 vCPUs, summing to 5.3 min.", "BoltzTraP2, band interpolation and Boltzmann transport (72 atoms, 7 bands, 470 irreducible k-points): 8 s on 4 vCPUs (Intel Xeon).", "Together these used 86 vCPU-minutes."]}}